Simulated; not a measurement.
{"formula": "Sr(SCN)2", "space_group": "C2/c", "property": "point defect", "of": {"defect": "interstitial N"}, "method": {"name": "r²SCAN supercell at one k-point, searched from several starting structures in PBEsol, corrected for its size, and set against HSE06's band edges", "program": "VASP 6.6.1, with our DFT code for the band edges and the permittivity, and pydefect 0.10.1 for the correction"}, "notes": ["Charges from +3 to −3 were calculated, in a supercell of 56 atoms whose images lie 10.5 Å apart. There, at one mean-value k-point, away from Γ, VASP relaxed 25 defect structures with PBEsol, and then, with r²SCAN, the best at each charge that the defect held. A relaxation stops, often at its first step in the second functional, once it is predicted to gain under 4 meV more in the first or 8 meV in the second, and that gain is counted. One that runs out of steps may have up to 50 meV left. The size correction (after Kumagai and Oba) uses a static permittivity of 5.4 to 6.9 by axis.", "The remaining notes are on the crystal's structure and ground state.", "The gap in r²SCAN is typically 20 to 30% too narrow, by our tests."], "caution": "Some of these results are doubtful; see the notes after them.", "values": {"host_band_gap_eV": 5.01, "stable_charges": [1, 0, -1, -2, -3], "transition_levels": [{"charges": "+1/0", "above_valence_band_eV": 1.17, "below_conduction_band_eV": 3.84}, {"charges": "0/-1", "above_valence_band_eV": 2.53, "below_conduction_band_eV": 2.48}, {"charges": "-1/-2", "above_valence_band_eV": 2.79, "below_conduction_band_eV": 2.22}, {"charges": "-2/-3", "above_valence_band_eV": 4.28, "below_conduction_band_eV": 0.73}], "formation_energy_with_fermi_level_at_valence_band_top_eV": {"+3": 3.18, "+2": 2.45, "+1": 2.26, "0": 3.43, "-1": 5.95, "-2": 8.74, "-3": 13.02}, "formation_energy_with_fermi_level_in_mid_gap_eV": 3.43, "growth_for_these_energies": {"chemical_potentials_from_elements_at_0_K_eV": {"N": 0.0}, "in_equilibrium_with": ["the phases into which the crystal would decompose, in its place"]}, "unpaired_electrons": {"+1": null, "0": 1, "-1": 0, "-2": 1, "-3": 0}, "capture_of_a_carrier": {"charge_before": -1, "captures": "hole", "zero_phonon_line_eV": 2.53, "relaxation_energy_eV": 0.64, "mean_phonon_energy_meV": 85, "huang_rhys_factor": null, "classical_barrier_to_nonradiative_capture_eV": 1.38, "emission_peak_if_radiative_eV": 1.88, "emission_width_at_300_K_eV": 0.57}}, "structure": {"cell": {"a": 10.012, "b": 6.613, "c": 8.127, "beta": 90.42}, "sites": [["Sr", "4e", 0, 0.095, 0.25], ["C", "8f", 0.1182, 0.3594, 0.8957], ["N", "8f", 0.0592, 0.2187, 0.9467], ["S", "8f", 0.2012, 0.4502, 0.3228]], "relaxed_in": "r²SCAN", "starting_structure": "a measured one from the Crystallography Open Database"}, "ground_state": {"method": "r²SCAN", "program": "our DFT code", "energy_above_hull_meV_per_atom": 144, "magnetic_order": "none"}, "notes_on_the_results": {"notes": ["Aligned by the mean electrostatic potential, HSE06's valence-band top lies 0.41 eV below r²SCAN's, and its conduction-band bottom 0.35 eV above r²SCAN's, whose gap is 4.25 eV with the supercell's settings. Unless it is said below, a deep level stays put while those edges move, so its depth changes by that edge's shift.", "At a charge of −3, it has 1 C at 1.20 Å, and one S atom has moved 1.4 Å away from it. At a charge of −2, with one unpaired electron and 83% of the atoms' spin on one S and one N, it has 1 C at 1.22 Å, and one S atom has moved 1.4 Å away from it. At a charge of −1, it has 1 C at 1.20 Å and 1 N at 1.23 Å, and one S atom has moved 1.0 Å away from it. At a charge of 0, with one unpaired electron and 52% of the atoms' spin on one N, it has 1 C at 1.21 Å and 1 N at 1.22 Å, and one S atom has moved 1.0 Å away from it. At a charge of +1, it has 2 S at 1.64 to 1.70 Å, and one S atom has moved 1.4 Å towards it.", "By these energies the crystal can't form from N₂ at 1000 K and 1 bar (−1.03 eV for N), so, of the growths that its competing phases allow, the one that needs the least of that gas is taken, whether or not it is the best. These energies put the crystal 140 meV per atom above its competing phases of other formulas, so it is taken as level with them, which narrows the chemical potentials' range or fixes them.", "At a charge of −1 the defect can capture a hole from the valence-band top, which frees 2.53 eV. The atoms then move, by 3.3 amu^½ Å in mass-weighted distance, and give 0.64 eV to phonons, so the emission peaks at 1.88 eV. Of that relaxation, 0.28 eV is the correction for the cell's size, mostly for the ions' polarisation beyond it. The motion and its forces are only those within the cell. By the forces that set off that motion, the phonons' mean energy is 85 meV, and so the Huang–Rhys factor is 7.6. That makes the band 0.55 eV wide at half its height in the cold, and 0.57 eV at 300 K. The two states' parabolas cross 1.4 eV up, which is the classical barrier to capture without light. Any error in HSE06's gap passes into these energies. Stiff modes rule the phonons' mean energy, and far softer ones the atoms' motion, so that Huang–Rhys factor can't be trusted. The hole is taken from its band's edge, though by this method it first traps itself in this crystal, by 0.36 eV, which would lower the zero-phonon line by as much. In our tests in GaN, this method's emission peaks were 0.15 to 0.9 eV too low.", "The spin isn't settled, since with two unpaired electrons the charge of +1 lies only about 0.04 eV higher than with none.", "With the Fermi level less than 0.67 eV below the conduction-band bottom its energy is below zero, so it would form until it had pushed the Fermi level back. No growth is in equilibrium with so unstable a crystal. Its own atoms' chemical potentials are on average 0.14 eV higher than those that are used, and one element's may be many times that, which would shift the formation energies, but not the levels.", "The size correction reaches 2.5 eV, so the energy at a charge of +3 and −3 is less sure. By this method, the last electron at a charge of −3 is bound hardly more deeply, if at all, than one that traps itself in the perfect crystal, which gains 0.92 eV with its self-interaction avoided. So it may belong or pass to the host, and that charge may not be stable. Each charge's spin was chosen at a k-point that splits degenerate levels, and in PBEsol unless another came close there, so a higher one may be the true one. Only its likeliest places were calculated, so a lower one may have been missed. Only the nearest neighbours are listed, so longer bonds may be left out. HSE06 often makes so wide a gap too narrow, by a few tenths of an eV or, in the widest, by over 2 eV, so levels may lie further from one edge or both than is given, and one just inside the true gap may be missed. The edges' error also passes into the formation energies of charged states, and of those with a shallow or localised carrier."], "on_the_method": {"known_error": "This sort of defect wasn't checked systematically, but donors' levels deeper than 0.1 eV were 0.4 eV from measured ones on average, and anion vacancies' 0.6 eV; formation energies were 0.5 eV off for Schottky and Frenkel pairs, nearly all in halides, and a like calculation of neutral oxygen vacancies was 0.8 eV off."}}, "run_times": {"this_property": ["Our DFT code, r²SCAN single point (14 atoms, 45 k-points): 9 s on 4 vCPUs (AMD EPYC).", "Our DFT code, HSE06 single point with band energies (14 atoms, 24 k-points, bands at 8 k-points): 95 s on 16 vCPUs (AMD EPYC).", "Our DFT code, r²SCAN single point with band energies (14 atoms, 75 k-points, bands at 4 k-points): 10 s on 4 vCPUs (AMD EPYC).", "Our DFT code, r²SCAN DFPT Γ-point phonons, permittivity and Born charges with their ground state (14 atoms, 45 k-points, further k-points of its own for the field's response): 19 s on 16 vCPUs (AMD EPYC).", "pydefect, finite-size charge corrections, 31 runs: 2 to 3 s each on 4 vCPUs, summing to 65 s.", "Its runs, timed or not, include those on the perfect crystal, and any on an element, but not those behind its hull of competing phases."]}}